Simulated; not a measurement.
{"formula": "NaFe4Mo5O20", "space_group": "P-1", "property": "Bader charges", "method": {"name": "r²SCAN+U (U = 2.5 eV on Fe and 2.7 eV on Mo), with Bader's analysis of the density", "program": "our DFT code", "known_error": "In our tests on over 100 crystals, our DFT code's and VASP's mean charges of an element differed by 0.01 e in the median, and by about 0.3 e at most, in perchlorates, where our DFT code's match a calculation with all the electrons."}, "notes": ["Sites are numbered by element in the order of the structure's list, and are given only where an element's atoms differ by 0.05 e or more.", "A Bader charge is not an oxidation state: in a salt it's usually smaller, and in an alloy it also counts how the atoms share the space.", "Our own script averages the atoms' charges, and gives any maximum of the density on a bond between two like atoms of a non-metal or metalloid to those atoms.", "The remaining notes are on the crystal's structure and ground state.", "In our tests on oxides, the gap in r²SCAN with a U missed measured ones by 0.5 eV on average, and was about as often too wide as too narrow.", "r²SCAN+U can choose the wrong magnetic order, or give one to a crystal that really has none."], "caution": "The crystal's structure or ground state is in some doubt; see the notes after the results.", "structure": {"cell": {"a": 6.935, "b": 7.042, "c": 18.01, "alpha": 86.48, "beta": 88.05, "gamma": 78.77}, "sites": [["Na", "2i", 0.1472, 0.339, 0.2646], ["Fe", "2i", 0.1726, 0.0782, 0.1081], ["Fe", "2i", 0.1937, 0.8331, 0.4885], ["Fe", "2i", 0.2231, 0.5718, 0.8735], ["Fe", "2i", 0.2328, 0.303, 0.7321], ["Mo", "2i", 0.2287, 0.8263, 0.2825], ["Mo", "2i", 0.2562, 0.5384, 0.0853], ["Mo", "2i", 0.265, 0.0628, 0.9074], ["Mo", "2i", 0.2546, 0.3156, 0.528], ["Mo", "2i", 0.3122, 0.7815, 0.6914], ["O", "2i", 0.067, 0.6653, 0.2634], ["O", "2i", 0.086, 0.3907, 0.1247], ["O", "2i", 0.1249, 0.1344, 0.5003], ["O", "2i", 0.1446, 0.8749, 0.8823], ["O", "2i", 0.1844, 0.0393, 0.2223], ["O", "2i", 0.1738, 0.7828, 0.1042], ["O", "2i", 0.2058, 0.7999, 0.6049], ["O", "2i", 0.1848, 0.8953, 0.3731], ["O", "2i", 0.1796, 0.1277, 0.9965], ["O", "2i", 0.1925, 0.5412, 0.4773], ["O", "2i", 0.2062, 0.5993, 0.7492], ["O", "2i", 0.2304, 0.279, 0.8444], ["O", "2i", 0.2136, 0.3525, 0.6247], ["O", "2i", 0.2703, 0.5203, 0.989], ["O", "2i", 0.2609, 0.0158, 0.7298], ["O", "2i", 0.4375, 0.2906, 0.3201], ["O", "2i", 0.4778, 0.7125, 0.272], ["O", "2i", 0.4848, 0.0318, 0.093], ["O", "2i", 0.4812, 0.4537, 0.1305], ["O", "2i", 0.4965, 0.7771, 0.4844]], "relaxed_in": "r²SCAN+U (U = 2.5 eV on Fe and 2.7 eV on Mo)", "starting_structure": "a measured one from the Crystallography Open Database"}, "values": {"mean_charges_e": {"Na": 0.9, "Fe": 1.7, "Mo": 2.78, "O": -1.08}, "charges_of_unlike_sites_e": {"Fe1": 1.58, "Fe2": 1.62, "Fe3": 1.58, "Fe4": 2.02, "O1": -1.13, "O2": -1.18, "O3": -1.13, "O4": -1.11, "O5": -1.12, "O6": -1.07, "O7": -1.0, "O8": -1.0, "O9": -1.04, "O10": -1.08, "O11": -1.2, "O12": -1.16, "O13": -1.09, "O14": -1.04, "O15": -1.12, "O16": -0.98, "O17": -1.06, "O18": -1.01, "O19": -1.07, "O20": -1.01}, "mean_basin_volumes_Å3": {"Na": 8.8, "Fe": 9.0, "Mo": 11.1, "O": 16.3}}, "ground_state": {"method": "r²SCAN+U", "program": "our DFT code", "energy_above_hull_meV_per_atom": 9, "magnetic_order": "antiferromagnetic"}, "notes_on_the_results": {"notes": ["The remaining notes are on the crystal's structure and ground state.", "The crystal's relaxation moved far from the starting structure."]}, "run_times": {"this_property": ["Our DFT code, r²SCAN+U single point with Bader charges (120 atoms, 24 k-points, spin-polarised): 12 min on 32 vCPUs (Intel Xeon)."]}}